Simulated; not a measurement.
{"material": "amorphous SiO₂/largely crystalline HfO₂ with an oxide layer of 50% Sc and 50% Tc", "family": "dipole layers between amorphous silica and largely crystalline hafnia", "design": {"dopant": "Sc", "codopant": "Tc", "share": 50}, "added_cations_1e14_per_cm2": {"Sc": 3.63, "Tc": 3.63}, "method": "Learned potentials made this structure. NEP89 quenched the two films, and PET-MAD relaxed them, and then, with every mass set to 25 u, melted the middle of the stack at 5000 K, held it at 3200 K for 4.5 ps, cooled it to 1400 K in 9 ps and then to 100 K, and relaxed it. r²SCAN at 500 eV (PAW, Γ point, dipole correction) then relaxed it for up to 12 steps, towards 0.12 eV/Å. Atoms tagged 0 stayed where the potentials put them, and those tagged 2 moved as one body. The undoped stacks' and crystalline oxides' values were calculated beforehand in the DFT code, with the same PAW files. A threshold shift is the vacuum step of a blank, which is the same stack with a layer of HfO₂, less this stack's. In trials with Tc alone, no chain of bonds joined the silica to the hafnia in 8 of 11 cells. The shift of such a cell is that of two separate faces with the oxide between them, and not of a bonded gate stack.", "check_against_measurements": "This method missed its check: for six elements, differences between mean shifts were 0.32 V off, where 0.25 was allowed and predicting no change gives 0.44. That supports a large change's direction, and not its size. The other quantities are unchecked. Measured with Sc alone, in other stacks: −0.05 V for a whole film of its oxide, with fixed charge taken out (Adachi et al., ECS Transactions 11(4), 157, 2007). No measured shift was compared for Tc.", "limits": "There is no silicon channel, gate metal or fixed charge, and the layer was put at the interface by hand. The potentials have no explicit long-range electrostatics. PET-MAD's energies favour large dipoles more than r²SCAN's do, so it probably exaggerates differences between layers. The slab's free faces can set its gap. The melt's height is fixed by an assumed volume for each oxide, which the added thickness mostly repeats.", "note": "This is one small glass. Its step scatters from glass to glass by 0.6 to 1.2 V, depending on the layer, so only the mean of many is a prediction. A state's shares are as the DFT code divides it among the atoms, and another division would give other shares.", "zero_of_the_shifts": "The blank only adds HfO₂ to HfO₂, which should shift nothing, yet its vacuum step lies 0.26 ± 0.05 V from that of the stack with no layer, for an unknown cause. So the zero of these shifts is unsure by about that much, and those from the blank were mostly more negative than the measured ones. This layer's mean shift is negative from the blank and positive from the stack with no layer, so the calculation doesn't show which way it moves a threshold.", "threshold_shift_of_all_cells_V": {"mean": -0.241, "standard_error": 0.084, "cells": 105, "mean_from_the_stack_with_no_layer": 0.039}, "left_out_of_the_mean_because": "the gap was under 0.2 eV", "r2SCAN": {"vacuum_step_hafnia_less_silica_eV": -3.121, "slab_gap_eV": 0.18, "highest_filled_state_shares": {"O": 0.96, "Si": 0.03, "Hf": 0.0, "Sc": 0.0, "Tc": 0.0}, "lowest_empty_state_shares": {"O": 0.45, "Si": 0.0, "Hf": 0.03, "Sc": 0.02, "Tc": 0.5}, "threshold_shift_V": 1.782, "largest_force_left_eV_per_angstrom": 1.172, "dopants": {"Sc": {"effective_coordination_number": 4.81, "oxygen_bond_angstrom": 2.072, "share_of_its_oxygens_on_Si": 0.5, "share_of_its_oxygens_on_Hf": 0.22}, "Tc": {"effective_coordination_number": 4.03, "oxygen_bond_angstrom": 1.746, "share_of_its_oxygens_on_Si": 0.06, "share_of_its_oxygens_on_Hf": 0.5}}, "Si_O_Si_bridges": 43, "oxygens_on_one_Si": 10, "O_O_bonds": 0}, "structure_from_the_learned_potentials": {"cell_angstrom": [10.5, 10.5, 31.0], "elements": "O Si O O O O Si O O O Si O O O Si O O Si O Si O Si O O O Si O Si Si O Si Si O O O O Si O O O O O Si O O O O O Si Si Si Si O O O O O O O O Si O O Si Si Si O O Si O Si O Hf O O O Hf Hf Hf O O O Hf Hf O O O Hf Hf O O Hf O O O O Hf O O Hf Hf Hf O O O O O O Hf O Hf O O O O O Hf O Hf Hf O Hf O Hf O O O O O O Hf O Hf O O O O O Hf Hf O O O O O O O O O O O O O O Sc Tc O Tc O O Sc O Tc O O Sc O O Sc O Tc O", "tags": "1010111101100101101110101000101111011100001000010010101001000001011011002222222111221221121211111221122211222111212121212121212122112212121112111111111111111111111111111111", "positions_angstrom": [[5.404, 1.223, 13.314], [9.276, 6.598, 8.969], [1.554, 10.201, 10.801], [2.996, 5.014, 5.252], [7.863, 1.845, 11.316], [9.736, 8.068, 12.094], [1.844, 4.897, 12.324], [9.914, 10.498, 12.58], [1.563, 6.036, 6.983], [8.914, 6.314, 10.512], [0.635, 0.651, 11.764], [9.256, 2.443, 7.537], [2.486, 1.594, 8.977], [7.512, 9.209, 12.954], [8.118, 1.306, 7.426], [8.449, 9.91, 10.545], [1.51, 4.004, 13.682], [5.619, 5.34, 8.523], [3.707, 0.875, 11.291], [2.836, 0.359, 10.025], [6.933, 4.164, 12.143], [3.418, 9.474, 7.506], [3.358, 2.287, 14.556], [8.483, 7.932, 8.451], [4.877, 9.263, 12.634], [4.455, 5.193, 5.955], [5.246, 6.572, 5.593], [1.819, 4.564, 6.32], [4.998, 0.268, 12.052], [4.248, 5.209, 7.613], [6.098, 8.42, 13.35], [0.353, 3.265, 10.385], [0.768, 2.115, 15.24], [9.44, 3.884, 10.919], [0.328, 7.123, 8.916], [8.768, 5.868, 13.23], [8.85, 9.38, 12.047], [1.664, 3.809, 11.123], [0.644, 3.569, 8.824], [4.739, 2.2, 7.669], [10.146, 8.079, 6.542], [4.772, 8.794, 6.931], [9.617, 6.458, 12.015], [6.522, 4.073, 8.004], [7.016, 1.912, 6.392], [3.622, 9.763, 9.109], [6.17, 6.789, 8.051], [6.014, 0.182, 10.814], [5.922, 2.996, 6.913], [5.887, 7.631, 6.678], [7.446, 0.673, 10.33], [8.675, 8.676, 7.025], [1.532, 1.393, 12.894], [8.685, 10.321, 7.074], [0.116, 1.703, 10.662], [0.257, 4.085, 6.217], [2.465, 3.141, 6.841], [0.681, 5.991, 12.111], [2.119, 8.528, 7.36], [7.323, 1.287, 8.84], [10.026, 3.853, 7.67], [3.101, 0.407, 6.773], [5.366, 3.873, 5.653], [8.284, 3.261, 11.902], [0.922, 7.451, 7.422], [4.986, 2.094, 14.64], [5.842, 3.432, 14.727], [9.201, 5.213, 8.07], [1.869, 2.481, 14.004], [5.321, 5.355, 10.055], [3.167, 1.871, 7.521], [7.318, 8.254, 6.188], [9.794, 2.487, 24.218], [8.44, 9.491, 25.679], [3.189, 5.987, 25.688], [8.439, 5.986, 25.68], [9.807, 5.986, 24.211], [7.138, 4.234, 25.317], [9.807, 9.488, 24.21], [9.562, 9.659, 22.034], [1.884, 2.578, 21.526], [8.649, 9.004, 19.518], [1.892, 7.737, 25.318], [7.144, 7.738, 25.31], [4.913, 2.908, 18.227], [8.381, 0.751, 23.728], [5.99, 2.489, 25.746], [0.744, 2.333, 19.907], [8.346, 7.971, 21.49], [3.131, 4.229, 23.737], [3.395, 9.72, 18.164], [1.885, 0.739, 25.325], [6.512, 6.368, 18.306], [4.22, 9.592, 21.965], [8.94, 5.973, 21.84], [6.479, 7.463, 20.775], [5.402, 9.297, 20.365], [0.737, 2.487, 25.748], [5.66, 4.235, 23.933], [8.027, 0.183, 18.558], [2.877, 4.356, 21.766], [4.555, 5.987, 24.216], [0.411, 4.235, 23.935], [5.999, 5.992, 25.738], [8.834, 3.126, 13.416], [9.619, 2.42, 22.091], [3.143, 7.739, 23.734], [5.659, 0.741, 23.934], [4.543, 2.488, 24.225], [1.925, 6.8, 19.287], [3.175, 0.832, 21.645], [4.378, 5.847, 21.984], [6.0, 9.486, 25.74], [6.713, 4.527, 20.44], [5.67, 7.739, 23.922], [7.279, 1.599, 19.75], [7.138, 0.74, 25.317], [7.029, 2.488, 22.04], [4.554, 9.489, 24.218], [0.331, 5.778, 20.115], [3.181, 2.49, 25.706], [0.131, 9.468, 20.073], [8.382, 4.228, 23.729], [5.69, 2.686, 20.522], [0.748, 5.991, 25.742], [6.078, 10.033, 18.312], [3.188, 9.49, 25.69], [4.367, 2.476, 22.133], [0.411, 0.742, 23.934], [3.13, 0.751, 23.739], [5.189, 5.969, 20.143], [1.604, 0.242, 20.567], [1.886, 4.234, 25.324], [8.431, 2.489, 25.697], [2.745, 3.866, 16.645], [0.422, 7.738, 23.925], [9.69, 0.836, 19.853], [8.394, 7.739, 23.724], [8.295, 0.9, 21.628], [8.376, 4.062, 21.593], [7.011, 9.8, 21.486], [0.747, 9.484, 25.741], [9.837, 3.957, 20.136], [7.998, 8.272, 16.921], [4.64, 0.835, 20.126], [1.028, 8.909, 18.338], [2.579, 2.039, 18.718], [8.16, 0.427, 16.686], [6.038, 6.883, 12.938], [1.689, 4.234, 19.237], [10.339, 7.637, 20.751], [7.907, 5.674, 16.042], [4.237, 7.791, 19.481], [0.18, 4.667, 16.396], [4.336, 0.956, 17.983], [7.959, 6.648, 17.432], [2.867, 7.415, 16.757], [2.668, 8.078, 18.257], [9.329, 6.234, 18.425], [5.958, 8.634, 14.951], [6.488, 10.026, 16.109], [1.329, 5.507, 21.738], [10.2, 3.073, 16.318], [10.396, 2.368, 17.886], [8.554, 3.111, 15.973], [7.604, 4.484, 14.116], [4.141, 4.069, 20.222], [3.351, 5.375, 12.401], [5.264, 5.382, 11.956], [5.128, 1.071, 15.998], [3.284, 3.837, 18.22], [4.037, 5.442, 18.31]]}, "structure_after_r2SCAN": {"cell_angstrom": [10.5, 10.5, 31.0], "elements": "O Si O O O O Si O O O Si O O O Si O O Si O Si O Si O O O Si O Si Si O Si Si O O O O Si O O O O O Si O O O O O Si Si Si Si O O O O O O O O Si O O Si Si Si O O Si O Si O Hf O O O Hf Hf Hf O O O Hf Hf O O O Hf Hf O O Hf O O O O Hf O O Hf Hf Hf O O O O O O Hf O Hf O O O O O Hf O Hf Hf O Hf O Hf O O O O O O Hf O Hf O O O O O Hf Hf O O O O O O O O O O O O O O Sc Tc O Tc O O Sc O Tc O O Sc O O Sc O Tc O", "tags": "1010111101100101101110101000101111011100001000010010101001000001011011002222222111221221121211111221122211222111212121212121212122112212121112111111111111111111111111111111", "positions_angstrom": [[5.312, 1.598, 13.22], [9.276, 6.598, 8.969], [1.647, 10.26, 10.892], [2.996, 5.014, 5.252], [8.102, 2.219, 11.262], [9.977, 8.312, 11.83], [2.084, 5.165, 12.128], [10.11, 10.676, 12.699], [1.563, 6.036, 6.983], [8.964, 6.385, 10.531], [0.891, 0.772, 11.917], [9.256, 2.443, 7.537], [2.486, 1.594, 8.977], [7.786, 9.328, 12.946], [8.118, 1.306, 7.426], [8.69, 10.25, 10.579], [1.684, 4.144, 13.354], [5.619, 5.34, 8.523], [3.84, 0.906, 11.197], [2.881, 0.376, 10.008], [7.288, 4.617, 12.033], [3.418, 9.474, 7.506], [3.349, 2.662, 14.779], [8.483, 7.932, 8.451], [5.125, 9.474, 12.744], [4.455, 5.193, 5.955], [5.246, 6.572, 5.593], [1.819, 4.564, 6.32], [5.106, 0.457, 12.063], [4.248, 5.209, 7.613], [6.368, 8.686, 13.497], [0.638, 3.454, 10.42], [0.591, 2.552, 15.015], [9.858, 4.117, 11.207], [0.328, 7.123, 8.916], [9.118, 6.232, 13.196], [9.086, 9.603, 12.014], [2.016, 4.16, 10.853], [0.644, 3.569, 8.824], [4.739, 2.2, 7.669], [10.146, 8.079, 6.542], [4.772, 8.794, 6.931], [9.88, 6.708, 11.868], [6.522, 4.073, 8.004], [7.016, 1.912, 6.392], [3.622, 9.763, 9.109], [6.17, 6.789, 8.051], [6.278, 0.437, 11.01], [5.922, 2.996, 6.913], [5.887, 7.631, 6.678], [7.632, 0.962, 10.379], [8.675, 8.676, 7.025], [1.874, 1.388, 13.063], [8.685, 10.321, 7.074], [0.473, 1.944, 10.917], [0.257, 4.085, 6.217], [2.465, 3.141, 6.841], [0.938, 6.274, 11.947], [2.119, 8.528, 7.36], [7.323, 1.287, 8.84], [10.026, 3.853, 7.67], [3.101, 0.407, 6.773], [5.366, 3.873, 5.653], [8.541, 3.569, 12.003], [0.922, 7.451, 7.422], [4.978, 2.726, 14.34], [5.59, 4.178, 14.037], [9.201, 5.213, 8.07], [1.908, 2.703, 13.995], [5.374, 5.364, 10.089], [3.167, 1.871, 7.521], [7.318, 8.254, 6.188], [10.231, 3.876, 23.775], [8.876, 10.88, 25.236], [3.626, 7.376, 25.246], [8.876, 7.376, 25.237], [10.244, 7.375, 23.768], [7.575, 5.623, 24.875], [10.244, 10.877, 23.767], [10.041, 11.009, 21.601], [2.339, 3.948, 20.846], [9.106, 10.439, 19.08], [2.329, 9.126, 24.876], [7.581, 9.126, 24.867], [5.25, 4.282, 17.558], [8.818, 2.14, 23.285], [6.426, 3.878, 25.304], [1.219, 3.698, 19.193], [8.798, 9.327, 21.036], [3.568, 5.618, 23.294], [3.922, 11.021, 17.933], [2.322, 2.128, 24.883], [6.992, 7.761, 17.919], [4.699, 11.01, 21.517], [9.412, 7.332, 21.418], [6.949, 8.814, 20.344], [5.885, 10.643, 19.908], [1.174, 3.876, 25.305], [6.097, 5.624, 23.491], [8.544, 1.624, 18.086], [3.384, 5.674, 21.3], [4.992, 7.376, 23.773], [0.848, 5.624, 23.492], [6.436, 7.381, 25.295], [8.806, 3.502, 13.643], [10.019, 3.805, 21.698], [3.58, 9.128, 23.291], [6.096, 2.13, 23.491], [4.98, 3.878, 23.782], [2.405, 8.088, 18.754], [3.629, 2.211, 21.174], [4.856, 7.175, 21.525], [6.437, 10.875, 25.297], [7.185, 5.882, 19.97], [6.107, 9.128, 23.479], [7.728, 2.995, 19.292], [7.575, 2.129, 24.874], [7.451, 3.856, 21.6], [4.991, 10.878, 23.775], [0.768, 7.099, 19.6], [3.618, 3.879, 25.264], [0.572, 10.847, 19.708], [8.819, 5.617, 23.286], [6.153, 4.06, 20.081], [1.185, 7.38, 25.299], [6.648, 11.285, 17.968], [3.625, 10.879, 25.247], [4.785, 3.891, 21.683], [0.848, 2.13, 23.492], [3.567, 2.14, 23.296], [5.654, 7.325, 19.68], [2.13, 1.523, 20.08], [2.323, 5.623, 24.882], [8.868, 3.878, 25.254], [3.198, 5.246, 15.982], [0.859, 9.127, 23.482], [10.18, 2.207, 19.484], [8.831, 9.128, 23.282], [8.743, 2.275, 21.197], [8.839, 5.433, 21.141], [7.473, 11.159, 21.068], [1.184, 10.874, 25.298], [10.306, 5.282, 19.678], [8.615, 9.519, 16.458], [5.089, 2.261, 19.655], [1.488, 10.29, 17.915], [2.946, 3.372, 18.033], [8.585, 1.628, 16.158], [6.277, 7.074, 13.272], [2.069, 5.588, 18.507], [10.757, 8.952, 20.204], [8.226, 6.9, 15.635], [4.671, 9.09, 19.128], [0.138, 5.147, 15.269], [4.717, 2.3, 17.527], [8.415, 7.904, 16.969], [3.297, 8.927, 16.317], [3.078, 9.464, 17.864], [9.818, 7.435, 17.888], [6.309, 9.236, 15.04], [6.963, 10.934, 15.766], [1.836, 6.807, 21.166], [9.837, 3.744, 15.687], [10.349, 3.552, 17.386], [8.16, 4.269, 15.893], [7.594, 5.269, 13.96], [4.595, 5.438, 19.676], [3.53, 5.745, 12.381], [5.414, 5.604, 11.991], [5.614, 1.993, 15.736], [3.701, 5.263, 17.556], [4.449, 6.819, 17.725]]}, "run_times": ["melt and quench of 2 cells with the learned potential PET-MAD, 64 runs (172 atoms): 2,296 to 7,483 s each on 4 vCPUs (AMD EPYC, Intel Xeon).", "r²SCAN relaxation, 128 runs (172 atoms): 174 to 1,281 s each on 16 vCPUs (AMD EPYC, Intel Xeon).", "HSE06 single point, 4 runs (172 atoms): 741 to 2,002 s each on 16 vCPUs (AMD EPYC, Intel Xeon)."]}